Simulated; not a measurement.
{"formula": "Mn5As", "space_group": "Cmmm", "property": "Bader charges", "method": {"name": "r²SCAN, with Bader's analysis of the density", "program": "our DFT code", "known_error": "In our tests on over 100 crystals, our DFT code's and VASP's mean charges of an element differed by 0.01 e in the median, and by about 0.3 e at most, in perchlorates, where our DFT code's match a calculation with all the electrons."}, "notes": ["Sites are numbered by element in the order of the structure's list, and are given only where an element's atoms differ by 0.05 e or more.", "A range is over the atoms of one site, which the magnetic order or its distortion makes unlike.", "A Bader charge is not an oxidation state: in a salt it's usually smaller, and in an alloy it also counts how the atoms share the space.", "Our own script averages the atoms' charges, and gives any maximum of the density on a bond between two like atoms of a non-metal or metalloid to those atoms.", "Electrons between the atoms, as in an electride, count as an atom's unless the density has a maximum there.", "The remaining notes are on the crystal's structure and ground state.", "A non-collinear magnetic order, of which none was calculated, may be lower.", "r²SCAN can give a metal moments that are too large, or that the real one lacks, and can choose the wrong order.", "r²SCAN's large moments on Mn made several metals' volumes over 5% too large in our tests."], "caution": "The crystal's structure or ground state is in some doubt; see the notes after the results.", "values": {"mean_charges_e": {"Mn": 0.23, "As": -1.14}, "charges_of_unlike_sites_e": {"Mn1": 0.24, "Mn2": {"from": 0.22, "to": 0.27}, "Mn3": 0.2}, "mean_basin_volumes_Å3": {"Mn": 13.3, "As": 20.0}}, "structure": {"cell": {"a": 3.931, "b": 11.192, "c": 3.921}, "sites": [["Mn", "2a", 0, 0, 0], ["Mn", "4i", 0, 0.3331, 0], ["Mn", "4j", 0, 0.1681, 0.5], ["As", "2c", 0.5, 0, 0.5]], "relaxed_in": "r²SCAN", "starting_structure": "a calculated one from the Alexandria database"}, "ground_state": {"method": "r²SCAN", "program": "our DFT code", "energy_above_hull_meV_per_atom": 80, "magnetic_order": "ferrimagnetic", "kind_of_order_is_decided_in_this_method": false}, "notes_on_the_results": {"notes": ["The remaining notes are on the crystal's structure and ground state.", "The magnetic order is undecided, since most of the net moment is that of Mn spins, alone or in chains or layers, on which the other spins' couplings largely cancel, and no order was obtained that differs only in that these alternate.", "In its magnetic order, a distortion shifts atoms by up to 0.07 Å, which is averaged out in the structure that is given."]}, "run_times": {"this_property": ["Our DFT code, r²SCAN single point with Bader charges (6 atoms, 972 k-points, spin-polarised): 4.8 min on 4 vCPUs (Intel Xeon)."]}}